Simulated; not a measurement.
{"property": "migration barrier, by several methods", "host": "SrTiO3", "host_structure": "tetragonal", "defect": "interstitial Al", "charge": 3, "unpaired_electrons": 0, "definition": "The highest point of the lowest path that was found on which the guest can travel without end in at least one direction, counted from the defect's lowest form (a form is a relaxed local minimum), at a fixed charge and spin. As for diffusion in equilibrium, the path needn't pass through that form, though a guest that starts there has to get out of it first. The guest may take a host atom's site while that atom stays beside it (within 3.3 Å for the lowest form, unless the path has a lower one, and about 4.7 Å on the way, or 0.3 Å more in the larger cell). It leaves out the energy to form the defect, and any trapping at others. That path is r²SCAN's, for travel in all three dimensions, to within about 0.05 eV. A rough first look in r²SCAN tried the charges +3 and +1, and set aside +1, for which it had no lowest form that held its carriers. This one was taken as the only one left. It needn't be the stable one at a given Fermi level.", "in_every_method": "The structures are r²SCAN's, in fixed supercells on the host's r²SCAN lattice, and the other methods' values are at those. A method shares the doubts of those that it builds on. There is no zero-point, thermal or spin–orbit term, and the two functionals have no added dispersion term. The values are for supercells with no spin polarisation, and a state with opposite moments on two parts of the defect can be lower. A charged cell has a uniform background, and no correction, which would nearly cancel in a barrier.", "check_against_measurements": "The only measured barriers of interstitials in oxides were of H, Li and He in TiO₂, SnO₂ and In₂O₃. The methods agreed far better with each other than with those. The search can miss a lower form or path, which no later method would mend, and a measured barrier can include trapping or be along a harder direction.", "methods": [{"method": "r²SCAN", "program": "dft", "how": "Plane-wave PAW DFT, on the host's r²SCAN lattice, with the supercell fixed and all atoms free. Forms were relaxed from many starts and joined by climbing-image elastic bands, in r²SCAN at 420 eV, in 80 sites with one mean-value k-point. The search then went on from its low forms and hops in 270 sites with one mean-value k-point. In all it took 141 relaxations and 134 bands in r²SCAN. r²SCAN's barrier is from single points on the deciding structures, at 520 eV with 2×2×2 k-points. Those runs were made earlier, and aren't among the times below.", "known_error": "It missed 5 measured barriers in oxides by 0.42 eV on average (at worst 1.16 too low).", "barrier_eV": 0.42}, {"method": "HSE06", "program": "dft", "how": "r²SCAN's value, plus the change from r²SCAN to HSE06 in self-consistent single points, in 80 sites at 520 eV with one mean-value k-point.", "known_error": "It missed 5 measured barriers in oxides by 0.44 eV on average (at worst 1.17 too low).", "barrier_eV": 0.41}, {"method": "RPA+ on r²SCAN's orbitals", "program": "dft", "how": "r²SCAN's value, plus the change from r²SCAN to exact exchange with random-phase correlation and a local short-range correction, evaluated once on r²SCAN's orbitals. That is for the whole cell of 80 sites at 500 eV, without the cores' correlation, at the one k-point (½, ½, 0).", "known_error": "It missed 5 measured barriers in oxides by 0.47 eV on average (at worst 1.16 too low). Another k-point moved its change by up to 0.24 eV in a test with a small gap, and by 0.03 or less in four others.", "barrier_eV": 0.4, "each_run_with_its_scf": ["15.2 minutes on 32 vCPUs, with 20 GiB", "15.1 minutes on 32 vCPUs, with 20 GiB"]}, {"method": "RPA+ on HSE06's orbitals", "program": "dft", "how": "HSE06's value, plus the change from HSE06 to exact exchange with random-phase correlation and a local short-range correction, evaluated once on HSE06's orbitals. That is for the whole cell of 80 sites at 500 eV, without the cores' correlation, at the one k-point (½, ½, 0).", "known_error": "It missed 5 measured barriers in oxides by 0.47 eV on average (at worst 1.16 too low). Other k-points moved its change by up to 0.05 eV in five hops in Si and Ge.", "barrier_eV": 0.38, "each_run_with_its_scf": ["19.4 minutes on 32 vCPUs, with 28 GiB", "17.9 minutes on 32 vCPUs, with 28 GiB"]}, {"method": "CCSD(T) embedded in RPA+", "program": "dft", "how": "The value in RPA+ on HSE06's orbitals, plus the change when coupled cluster with singles, doubles and perturbative triples replaces it for 56 electrons on and around 1 Al, 5 O and 2 Ti, in the same cell and at the same k-point. It keeps about 8 to 11 virtual natural orbitals for each occupied one, with an MP2 correction for more. The rest of the crystal stays in RPA+.", "known_error": "It missed 5 measured barriers in oxides by 0.46 eV on average (at worst 1.13 too low). A larger region or more virtual orbitals moved it by up to 0.03 eV in five simple closed-shell hops.", "barrier_eV": 0.32, "each_run_with_its_scf_and_rpa": ["40.0 minutes on 32 vCPUs, with 34 GiB", "43.3 minutes on 32 vCPUs, with 34 GiB"]}], "warnings_in_those_runs": {"correlation_precision": "With these settings, the correlated method runs partly below double precision."}, "structures": {"about": "r²SCAN's places in the smaller cell, in Å, of the atoms near the change, at the minimum and then at the saddle, where like atoms are paired by nearness. The saddle needn't lie beside the minimum, so the arrows needn't show a single hop, and an atom's periodic image may be nearer to the guest than the place that is shown. A star marks CCSD(T)'s region.", "unit_cell_ang": [[5.518, 0.0, 0.0], [0.0, 5.518, 0.0], [0.0, 0.0, 7.827]], "supercell_ang": [[-11.036, 0.0, 0.0], [0.0, 11.036, 0.0], [5.518, -5.518, -7.827]], "atoms": ["Al* 0.00 0.00 0.00 → 0.14 -0.69 -0.75", "O* -0.48 -1.50 -1.05 → -0.34 -2.30 -1.24", "O* -1.74 -0.23 0.66 → -1.50 -0.52 0.13", "O* 0.86 -0.84 1.19 → 0.86 -0.96 0.84", "O* 1.49 0.48 -1.06 → 1.44 0.50 -1.13", "O* 0.22 1.73 0.68 → 0.46 2.05 0.78", "Ti* -3.48 0.73 0.63 → -3.62 0.84 0.66", "Ti* -0.81 -2.26 0.82 → -0.85 -2.26 0.92", "Ti -0.80 -2.02 -3.27 → -0.73 -2.10 -3.26", "O 0.51 -0.52 -3.43 → 0.34 -0.54 -3.05", "Sr -1.08 1.02 -1.88 → -1.17 1.34 -1.46", "Ti 2.25 0.76 0.84 → 2.08 0.71 0.77", "Sr -0.79 -4.85 -1.28 → -0.77 -4.80 -1.25", "Sr -0.80 0.73 2.83 → -0.75 0.71 2.59", "Sr 2.03 -2.08 -1.25 → 2.30 -2.27 -1.33", "O 0.66 -3.29 -3.14 → 0.69 -3.34 -3.47", "O 0.42 -3.58 0.69 → 0.41 -3.62 0.98", "O -2.41 2.39 0.66 → -2.30 2.24 0.67", "O -2.08 -3.33 -2.90 → -2.13 -3.41 -3.09", "O -3.54 0.79 -1.28 → -3.67 0.86 -1.26", "Sr -3.56 -1.98 -1.32 → -3.50 -1.98 -1.28", "O -3.47 0.80 2.69 → -3.32 0.57 2.60", "O -1.01 -2.17 2.70 → -1.07 -1.97 2.70", "O -2.31 -3.22 0.52 → -2.36 -3.25 0.67", "O -4.64 -0.74 0.72 → -4.69 -0.80 0.69", "O -2.24 -0.62 -3.26 → -2.26 -0.65 -3.07", "O 1.96 -4.81 -1.22 → 1.85 -4.73 -1.22", "Sr -3.60 -2.05 2.67 → -3.64 -2.09 2.73"]}, "run_times": ["r²SCAN single point, in the DFT code, 2 runs (81 atoms): 10 s each on 16 vCPUs (AMD EPYC).", "HSE06 single point, in the DFT code, 2 runs (81 atoms): 42 s each on 16 vCPUs (AMD EPYC).", "RPA+ single point on r²SCAN's orbitals, in the DFT code, 2 runs (81 atoms): 908 to 915 s each on 32 vCPUs (AMD EPYC).", "RPA+ single point on HSE06's orbitals, in the DFT code, 2 runs (81 atoms): 1,077 to 1,168 s each on 32 vCPUs (AMD EPYC).", "CCSD(T) within RPA+ single point on HSE06's orbitals, in the DFT code, 2 runs (81 atoms): 2,403 to 2,597 s each on 32 vCPUs (AMD EPYC)."]}